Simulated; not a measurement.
{"formula": "Sc2V2Ge2N", "space_group": "I4/mmm", "property": "plasma frequency and Fermi velocity", "method": {"name": "r²SCAN", "program": "The DFT code and BoltzTraP2 26.3.1", "known_error": "In our tests on 28 metals, its plasma frequencies missed the measured ones by 13% in the median and were mostly too high, most of all in the magnets Fe and FeSn, at 1.7 and 2.6 times the measured."}, "notes": ["BoltzTraP2 interpolated the bands from 2907 irreducible k-points. The sums over the Fermi surface are at 300 K, without spin–orbit coupling, averaged over magnetic domains. The plasma frequency is Drude's, unscreened. All electrons are taken to have one mean free path λ, which isn't calculated. Correlations that make electrons heavier are left out.", "These are the figures of the magnetic order that is given, and can change much with that order.", "The remaining notes are on the crystal's structure and ground state.", "r²SCAN can give a metal moments that are too large, or that the real one lacks, and can choose the wrong order."], "caution": "The crystal's structure or ground state is in some doubt; see the notes after the results.", "values": {"plasma_frequency_eV": 2.09, "rms_fermi_velocity_1e5_m_per_s": 2.21, "resistivity_times_mean_free_path_1e-16_ohm_m2": 26.7, "lowest_plasma_frequency_eV": 1.38, "highest_plasma_frequency_eV": 2.37, "resistivity_times_mean_free_path_along_best_axis_1e-16_ohm_m2": 21.3, "resistivity_times_mean_free_path_along_worst_axis_1e-16_ohm_m2": 53.9}, "structure": {"cell": {"a": 3.984, "c": 13.903}, "sites": [["Sc", "4e", 0, 0, 0.1603], ["V", "4c", 0, 0.5, 0], ["Ge", "4e", 0, 0, 0.3648], ["N", "2a", 0, 0, 0]], "relaxed_in": "r²SCAN", "starting_structure": "a calculated one from the Alexandria database"}, "ground_state": {"method": "r²SCAN", "program": "dft", "energy_above_hull_meV_per_atom": 50, "magnetic_order": "antiferromagnetic"}, "notes_on_the_results": {"notes": ["The plasma frequency is 2.37 eV in the ab plane and 1.38 along c, with a root mean square of 2.09. On their own k-mesh, these sums have 0.54 states per eV and atom at the Fermi level.", "The resistivity times λ is 21.3 × 10⁻¹⁶ Ω m² in the ab plane and 53.9 along c, with a harmonic mean of 26.7.", "The remaining notes are on the crystal's structure and ground state.", "In its magnetic order, a distortion strains the crystal by up to 0.7%, which is averaged out in the structure that is given."]}, "run_times": {"this_property": ["r²SCAN single point with band energies, 13 runs (14 atoms, 400 k-points, spin-polarised): from 35 s (bands at 70 k-points) to 79 s (bands at 320 k-points) on 16 vCPUs (AMD EPYC), summing to 14 min.", "BoltzTraP2, band interpolation and Boltzmann transport, 5 runs (14 atoms, 16 bands): from 3 s (70 irreducible k-points) to 67 s (2,907 irreducible k-points) on 4 vCPUs (AMD EPYC), summing to 87 s.", "Together these used 3.8 vCPU-hours."]}}